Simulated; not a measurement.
{"formula": "BiTaO4", "space_group": "Pnna", "property": "the electronic and static permittivities, Born charges and optical vibrations at Γ", "method": {"name": "a repeat of the dielectric response, starting from the crystal as relaxed in r²SCAN", "program": "VASP 6.6.1", "run_in": "r²SCAN", "the_first_calculation_was_run_in": "r²SCAN", "as_run": ["VASP calculated the response to a field from finite fields, and the vibrations at Γ from displacements in r²SCAN, for the crystal as our DFT code relaxed it."], "by_quantity": ["birefringence: r²SCAN, of the electrons alone, at long wavelengths; in size", "refractive index: r²SCAN, of the electrons alone, at long wavelengths"], "the_first_calculation_in_general": "Perturbation theory gives the electronic permittivity and, except in most magnets, the Born charges. Where it can't take the ground state's functional, another stands in. Harmonic vibrations give the ions' part. Against measurements, r²SCAN's electronic permittivity was typically 5% off (HSE06's 2%), at worst 31% high or 66% low, and the top frequency 3%. Across 120 crystals, r²SCAN's static permittivity was typically 4% off below 20, and 21% above. Our DFT code gives the electrons' response and force constants. A repeat uses VASP. Our own scripts take slopes where runs give only forces or Berry phases, impose symmetry and sum rules, find the modes, and apply Gonze and Lee's formulas.", "caveats": ["VASP's response to a field is on a fixed k-mesh, and unlike our DFT code's has no test of its own error."]}, "notes": ["VASP calculated the response to a field from finite fields, and the vibrations at Γ from displacements in r²SCAN, for the crystal as our DFT code relaxed it.", "VASP's response to a field is on a fixed k-mesh, and unlike our DFT code's has no test of its own error. We set its finite fields up to 2.5 times as strong as those from which VASP warns of tunnelling."], "structure": {"cell": {"a": 5.66, "b": 11.8, "c": 4.984}, "sites": [["Bi", "4c", 0.25, 0, 0.2209], ["Ta", "4d", 0.6363, 0.25, 0.25], ["O", "8e", 0.0848, 0.0977, 0.9123], ["O", "8e", 0.1435, 0.6959, 0.0059]], "relaxed_in": "r²SCAN", "starting_structure": "a measured one from the Crystallography Open Database"}, "values": {"electronic_permittivity": 5.33, "static_permittivity": 52.2, "refractive_index": 2.309, "birefringence": 0.063, "lowest_optical_vibration_at_Γ_in_cm⁻¹": 29, "highest_vibration_at_Γ_without_the_longitudinal_shift_in_cm⁻¹": 910, "highest_vibration_at_Γ_with_the_longitudinal_shift_in_cm⁻¹": 910}, "notes_on_the_results": {"notes": ["Electronic permittivity ε∞, with the ions held: 5.34 along a, 5.48 along b and 5.19 along c, with a mean of 5.33. Well below the gap and above the vibrations, the mean gives a refractive index of 2.309, and the birefringence is 0.063.", "Born charges in e, as means over directions: Bi +4.38 (principal values +3.84, +4.19 and +5.12), Ta +7.50, O1 −2.87 (principal values −4.66, −2.88 and −1.08), O2 −3.07 (principal values −5.55, −2.30 and −1.36).", "Static permittivity, with the ions free and the cell held: 28.6 along a, 99.5 along b and 28.7 along c, with a mean of 52.2. Of the 46.9 that the ions add to the mean, 11.0 comes from the vibration at 29 cm⁻¹ (kinetic energy 66% Bi and 33% O), 8.98 from that at 104 cm⁻¹ (59% O, 30% Bi and 11% Ta) and 7.40 from that at 98 cm⁻¹ (56% O, 33% Bi and 10% Ta). The polar vibrations' mean frequency, weighted by what each adds and taken over inverse squares, is 55 cm⁻¹.", "Optical vibrations at Γ, without the longitudinal shift, run from 29 to 910 cm⁻¹, and number 69. The lowest one's kinetic energy is 66% Bi and 33% O, and the highest one's 99% O. With the field that a long polar wave brings, the polar vibrations reach 774 cm⁻¹ at most, so the highest frequency is still the 910 of one that isn't polar."]}, "run_times": {"this_calculation": ["VASP, r²SCAN finite-field permittivity and Born charges with their ground state (24 atoms, 40 k-points): 5.3 h on 16 vCPUs (Intel Xeon).", "VASP, r²SCAN forces in one displaced cell for Γ phonons, 18 runs (24 atoms, 24 k-points): 2.4 to 7.1 min each on 16 vCPUs, summing to 79 min.", "Together these used 106 vCPU-hours."]}}